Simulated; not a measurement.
{"formula": "KMoBr6", "space_group": "C2/c", "property": "plasma frequency and Fermi velocity", "method": {"name": "r²SCAN+U+rVV10 (U = 2.7 eV on Mo)", "program": "The DFT code and BoltzTraP2 26.3.1", "known_error": "In our tests on 28 metals, its plasma frequencies missed the measured ones by 13% in the median and were mostly too high, most of all in the magnets Fe and FeSn, at 1.7 and 2.6 times the measured."}, "notes": ["BoltzTraP2 interpolated the bands from 6981 irreducible k-points. The sums over the Fermi surface are at 300 K, without spin–orbit coupling. The plasma frequency is Drude's, unscreened. All electrons are taken to have one mean free path λ, which isn't calculated. Correlations that make electrons heavier are left out.", "These figures depend on the U, and this method can leave a real Mott insulator metallic.", "These are the figures of the magnetic order that is given, and can change much with that order.", "The remaining notes are on the crystal's structure and ground state.", "r²SCAN+U+rVV10 can choose the wrong magnetic order, or give one to a crystal that really has none."], "caution": "Some of these results are doubtful; see the notes after them.", "structure": {"cell": {"a": 9.834, "b": 8.652, "c": 11.628, "beta": 96.54}, "sites": [["K", "4e", 0, 0.5095, 0.25], ["Mo", "4c", 0.25, 0.25, 0], ["Br", "8f", 0.0176, 0.1679, 0.915], ["Br", "8f", 0.1752, 0.469, 0.5081], ["Br", "8f", 0.1854, 0.1987, 0.2017]], "relaxed_in": "r²SCAN+U+rVV10 (U = 2.7 eV on Mo)", "starting_structure": "a calculated one from the Alexandria database"}, "values": {"plasma_frequency_eV": 0.48, "rms_fermi_velocity_1e5_m_per_s": 2.11, "resistivity_times_mean_free_path_1e-16_ohm_m2": 493, "lowest_plasma_frequency_eV": 0.06, "highest_plasma_frequency_eV": 0.7, "resistivity_times_mean_free_path_along_best_axis_1e-16_ohm_m2": 243, "resistivity_times_mean_free_path_along_worst_axis_1e-16_ohm_m2": null, "spin_polarisation_of_current_percent": 100}, "ground_state": {"method": "r²SCAN+U+rVV10", "program": "dft", "energy_above_hull_meV_per_atom": 106, "magnetic_order": "ferromagnetic", "kind_of_order_is_decided_in_this_method": false}, "notes_on_the_results": {"notes": ["The plasma frequency is 0.70 eV along a, 0.46 along b and 0.06 normal to the ab plane, with a root mean square of 0.48.", "The resistivity times λ is 243 × 10⁻¹⁶ Ω m² along a, 525 along b and 16000 normal to the ab plane, with a harmonic mean of 493. A product of over 999 isn't given as a value, since it is only rough, and the k-mesh's noise can make it far too low.", "The mean plasma frequency is 0.48 eV for the majority spin and 0.01 eV for the minority spin, which add in squares. In these sums the two spins have 0.06 and 0.00 states per eV and atom. With one relaxation time, the current's spin polarisation is 100%, in favour of the majority spin.", "A plasma frequency under 0.2 eV may be mostly the k-mesh's noise.", "In this method it has few carriers, whose number rests on a slight overlap of the bands, so these figures are only rough.", "The remaining notes are on the crystal's structure and ground state.", "The magnetic order is undecided, since the lowest states are too close to rank with confidence.", "The crystal comes out as a metal with its U, which suits insulators: a U favours moments, and an order of charges or orbitals that would open a gap can be missed."]}, "run_times": {"this_property": ["r²SCAN+U+rVV10 single point with band energies, 29 runs (16 atoms, 200 k-points, spin-polarised): from 49 s (bands at 44 k-points) to 5.7 min (bands at 499 k-points) on 16 vCPUs (Intel Xeon), summing to 67 min.", "BoltzTraP2, band interpolation and Boltzmann transport, 5 runs (16 atoms, 13 bands): from 4 s (138 irreducible k-points) to 28 s (2,452 irreducible k-points) on 4 vCPUs (AMD EPYC), summing to 51 s.", "BoltzTraP2, band interpolation and Boltzmann transport (16 atoms, 13 bands, 6,981 irreducible k-points): 2.1 min on 32 vCPUs (AMD EPYC).", "Together these used 19 vCPU-hours."]}}